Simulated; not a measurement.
{"formula": "Ba4ScPu3O12", "space_group": "C2/m", "property": "altermagnetism and spin splitting", "method": {"name": "r²SCAN+U (U = 1 eV on Pu)", "program": "dft", "known_error": "Its classing of a given order agreed with a second analysis for all 137 antiferromagnets in our tests, so it is as sure as the calculated order and structure."}, "notes": ["The values leave out spin–orbit coupling.", "The remaining notes are on the crystal's structure and ground state.", "The moments on plutonium are the spins alone, without the orbital moment, which opposes the spin and is usually as large or larger. The real moments on plutonium, and their order, may be quite different, or they may vanish.", "With spin–orbit coupling a gap in r²SCAN+U is usually too narrow, so it needn't be nearer the real one than the gap without.", "r²SCAN+U can choose the wrong magnetic order, or give one to a crystal that really has none.", "With a U, an order of the f orbitals can distort a crystal far more than it really does."], "caution": "The crystal's structure or ground state is in some doubt; see the notes after the results.", "structure": {"cell": {"a": 8.607, "b": 12.281, "c": 7.475, "beta": 125.04}, "sites": [["Ba", "2a", 0, 0, 0], ["Ba", "2b", 0, 0.5, 0], ["Ba", "4f", 0.25, 0.25, 0.5], ["Sc", "2c", 0, 0, 0.5], ["Pu", "2d", 0, 0.5, 0.5], ["Pu", "4e", 0.25, 0.25, 0], ["O", "4g", 0, 0.2796, 0], ["O", "4i", 0.2772, 0, 0.5473], ["O", "8j", 0.0978, 0.1236, 0.7448], ["O", "8j", 0.1505, 0.3773, 0.7428]], "relaxed_in": "r²SCAN+U (U = 1 eV on Pu)", "starting_structure": "a calculated one from the Alexandria database"}, "values": {"is_altermagnet": false, "largest_spin_moment_within_a_sphere_μB": 3.49}, "ground_state": {"method": "r²SCAN+U", "program": "dft", "energy_above_hull_meV_per_atom": 31, "magnetic_order": "antiferromagnetic"}, "notes_on_the_results": {"notes": ["In the calculated order, spins are opposed in all of the Pu2–Pu2 pairs at 4.30 Å and in none of the Pu1–Pu2 pairs at 4.33 Å. An element's sites are numbered as they come in the structure. The real crystal's pattern can be another.", "It isn't an altermagnet, since a translation takes one spin's atoms to the other's, which makes the two spins' bands the same at every k-point. None of the orders that were searched is one.", "The remaining notes are on the crystal's structure and ground state.", "The crystal's relaxation began in space group Im-3m with 20 atoms in the primitive cell, and didn't keep that symmetry.", "The ground state's band edges weren't searched for again with spin–orbit coupling, so its gap with that may be too wide."]}}